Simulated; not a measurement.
{"formula": "La4AcN5", "space_group": "Immm", "property": "Bader charges", "method": {"name": "r²SCAN, with Bader's analysis of the density", "program": "our DFT code", "known_error": "In our tests on over 100 crystals, our DFT code's and VASP's mean charges of an element differed by 0.01 e in the median, and by about 0.3 e at most, in perchlorates, where our DFT code's match a calculation with all the electrons."}, "notes": ["A Bader charge is not an oxidation state: in a salt it's usually smaller, and in an alloy it also counts how the atoms share the space.", "Our own script averages the atoms' charges, and gives any maximum of the density on a bond between two like atoms of a non-metal or metalloid to those atoms.", "The values leave out spin–orbit coupling."], "caution": "The crystal's structure or ground state is in some doubt; see the notes after the results.", "values": {"mean_charges_e": {"La": 1.81, "Ac": 1.93, "N": -1.84}, "mean_basin_volumes_Å3": {"La": 20.2, "Ac": 22.9, "N": 17.6}}, "structure": {"cell": {"a": 3.781, "b": 5.353, "c": 18.934}, "sites": [["La", "4i", 0, 0, 0.2005], ["La", "4i", 0, 0, 0.3977], ["Ac", "2a", 0, 0, 0], ["N", "2d", 0.5, 0, 0.5], ["N", "4j", 0.5, 0, 0.1057], ["N", "4j", 0.5, 0, 0.3025]], "relaxed_in": "r²SCAN", "starting_structure": "a calculated one from the Alexandria database"}, "ground_state": {"method": "r²SCAN", "program": "our DFT code", "energy_above_hull_meV_per_atom": 18, "magnetic_order": "none"}, "notes_on_the_results": {"notes": ["The remaining notes are on the crystal's structure and ground state.", "In r²SCAN, a gap as narrow as this crystal's is often half the real one, or less.", "Spin–orbit coupling takes the ground state's density of states at the Fermi level from 0.00 to 0.03 per eV per atom."]}, "run_times": {"this_property": ["Our DFT code, r²SCAN single point with Bader charges (10 atoms, 480 k-points): 60 s on 4 vCPUs (Intel Xeon)."]}}